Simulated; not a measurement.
{"formula": "AgVO3·H2O", "space_group": "Pnma", "property": "band gap", "method": {"name": "HSE06, without phonons or spin–orbit coupling, but for the values that name the coupling", "program": "dft", "known_error": "In our tests on 25 oxides of early transition metals to which it gave 2 to 4 eV, HSE06 missed the measured gap, mostly an edge of absorption, by 0.4 eV on average, and was usually too wide."}, "notes": ["HSE06's band edges were sought on its k-mesh, at points where the ground state's bands lie at or near their edges, and where its own levels pointed to a narrower gap. So a place that symmetry doesn't fix is usually taken from those bands, and is only rough.", "Coordinates of k are in the reciprocal axes of the conventional cell."], "caution": "The crystal's structure or ground state is in some doubt; see the notes after the results.", "structure": {"cell": {"a": 6.565, "b": 3.69, "c": 15.382}, "sites": [["Ag", "4c", 0.0861, 0.25, 0.0941], ["V", "4c", 0.3804, 0.25, 0.9387], ["O", "4c", 0.0842, 0.25, 0.4685], ["O", "4c", 0.1243, 0.25, 0.9453], ["O", "4c", 0.1995, 0.25, 0.2282], ["O", "4c", 0.4513, 0.25, 0.8372], ["H", "8d", 0.1427, 0.0449, 0.2608]], "relaxed_in": "r²SCAN+rVV10", "starting_structure": "a measured one from the Crystallography Open Database"}, "values": {"band_gap_eV": 3.33, "gap_type": "indirect", "valence_top_at": "Γ", "conduction_bottom_at": "near k = (0.46, 0.4, 0)", "least_direct_gap_eV": 3.42, "least_direct_gap_at": "near k = (0.4, 0.38, 0)", "band_gap_with_spin_orbit_eV": 3.3}, "ground_state": {"method": "r²SCAN+rVV10", "program": "dft", "energy_above_hull_meV_per_atom": 57, "band_gap_eV": 2.09, "magnetic_order": "none"}, "notes_on_the_results": {"notes": ["The gap with spin–orbit coupling is HSE06's, less the 0.03 eV that the coupling takes from the gap in r²SCAN on this structure.", "The remaining notes are on the crystal's structure and ground state.", "The crystal's relaxation moved far from the starting structure.", "Its volume ends 9% smaller and its cell's a ends 8% shorter than in the measured structure from which it began. The calculation leaves out thermal and zero-point expansion."]}, "run_times": {"this_property": ["HSE06 single point with band energies (32 atoms, 24 k-points, bands at 7 k-points): 57 s on 16 vCPUs (AMD EPYC).", "r²SCAN single point (32 atoms, 24 k-points): 12 s on 4 vCPUs (AMD EPYC).", "r²SCAN single point (32 atoms, 108 k-points): 17 s on 16 vCPUs (AMD EPYC).", "r²SCAN single point with band energies, 3 runs (32 atoms, 24 k-points): from 10 s (bands at 25 k-points) to 14 s (bands at 36 k-points) on 16 vCPUs (AMD EPYC), summing to 38 s.", "r²SCAN+SOC single point with band energies (32 atoms, 24 k-points, with a search for the band edges over many further k-points): 31 s on 16 vCPUs (AMD EPYC).", "Together these used 39 vCPU-minutes.", "Of these, the runs added for a study of the band edges with spin–orbit coupling (methods run: r²SCAN, r²SCAN+SOC) used 24 vCPU-minutes.", "A calculation may also rest on runs that weren't added for it."]}}